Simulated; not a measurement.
{"formula": "Rb3BiU3Se8", "space_group": "R-3m", "property": "magnetic ground state among collinear orders", "method": {"name": "r²SCAN+rVV10", "program": "dft", "known_error": "On compounds of Ce, Yb and the actinides in our tests, it told rightly whether a magnet has a net moment or is an antiferromagnet in 29 of 41, and gave moments to 30 of 43 that have no magnetic order. Its competing phases and elements may have used any of our builds. Put on one zero, their energies agreed within 0.13 meV per atom in nine of ten, but about one magnetic run in fifty ended in another state."}, "notes": ["The moments are spins alone, and a site's is that within a sphere whose radius is about 0.4 of its atom's shortest bond.", "A label such as Se1 counts that element's sites, in the structure's order.", "The values with spin–orbit coupling rest on a further run, with no atom moved and the spins started along c. All the others leave it out. A small change in an actinide's spin doesn't show that the coupling matters little.", "The polarisation is averaged over about 0.1 eV.", "A partly filled 5f shell has several states in r²SCAN, and a calculation can end in one that is up to 0.1 eV per atom above the lowest, with another gap and another ranking of the magnetic orders.", "The moments on uranium are the spins alone, without the orbital moment, which opposes the spin and is usually as large or larger. The real moments on uranium, and their order, may be quite different, or they may vanish.", "r²SCAN+rVV10 can give a metal moments that are too large, or that the real one lacks, and can choose the wrong order."], "caution": "Some of these results are doubtful; see the notes after them.", "structure": {"cell": {"a": 8.511, "c": 23.91}, "sites": [["Rb", "9d", 0.5, 0, 0.5], ["Bi", "3a", 0, 0, 0], ["U", "9e", 0.5, 0, 0], ["Se", "6c", 0, 0, 0.2669], ["Se", "18h", 0.1638, 0.8362, 0.6003]], "relaxed_in": "r²SCAN+rVV10", "starting_structure": "a calculated one from the Alexandria database"}, "values": {"magnetic_order": "ferromagnetic", "kind_of_order_is_decided_in_this_method": false, "net_moment_μB_per_formula_unit": 8.0, "magnetisation_T": 0.19, "site_moments_μB": {"U": 2.46, "Se1": -0.05, "Se2": -0.04}, "spin_polarisation_at_fermi_level_percent": 100, "whole_band_gap_of_the_insulating_spin_eV": 2.72, "with_spin_orbit": {"sizes_of_spin_moments_μB": {"U": 2.32}, "net_spin_moment_μB_per_formula_unit": 7.65}, "without_it_on_the_same_k_points": {"sizes_of_spin_moments_μB": {"U": 2.45}, "net_spin_moment_μB_per_formula_unit": 8.0}, "list_of_orders": [{"order": "spins opposed in none of the U–U pairs at 4.26 Å and half at 8.34 Å", "energy_meV_per_magnetic_atom": 0.0}, {"order": "parallel spins", "energy_meV_per_magnetic_atom": 0}, {"order": "spins opposed in 1/3 of the U–U pairs at 4.26 Å and 1/3 at 8.34 Å", "energy_meV_per_magnetic_atom": 41}, {"order": "spins opposed in 2/3 of the U–U pairs at 4.26 Å and 2/3 at 8.34 Å", "energy_meV_per_magnetic_atom": 51}]}, "ground_state": {"method": "r²SCAN+rVV10", "program": "dft", "energy_above_hull_meV_per_atom": 7}, "notes_on_the_results": {"notes": ["By their coarse meshes of k-points, the list's energies can be several meV off.", "The magnetic order is undecided, since the lowest states are too close to rank with confidence. One of them has opposed spins and no net moment, and the values are for another.", "This is the lowest state found from seven collinear starts. The list's distances and energies, per U, are from rougher runs with fewer k-points, on the structure relaxed from parallel spins. With the full k-points, and relaxed only where that promised a gain, the best other state lies within 0.1 meV per U of it. The best other state turns over less often than the simplest orders do, as with two layers up and two down, or unevenly, as with one spin in four. Against parallel spins, the lowest of the simplest lies at +39 meV per U with the full k-points. The list leaves out further states, from +53 up.", "It is a half-metal, with its gap in the minority spin. r²SCAN puts the filled 5f levels of uranium too high and the empty ones too low, which can close a gap, and then makes its magnetic order and spin polarisation unreliable."]}}